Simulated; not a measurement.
{"formula": "Zn3AsP", "space_group": "P2_1/m", "property": "band gap", "method": {"name": "HSE06, without phonons or spin–orbit coupling, but for the values that name the coupling", "program": "dft", "known_error": "In our tests on 27 semiconductors to which it gave under 1 eV, HSE06 missed the measured gap by 0.2 eV on average."}, "notes": ["HSE06's band edges were sought on its k-mesh, at points where the ground state's bands lie at or near their edges, and where its own levels pointed to a narrower gap. So a place that symmetry doesn't fix is usually taken from those bands, and is only rough.", "The change that spin–orbit coupling makes to the gap is from HSE06 made self-consistent with it.", "Coordinates of k are in the reciprocal axes of the conventional cell."], "values": {"band_gap_eV": 0.39, "gap_type": "indirect", "valence_top_at": "Γ", "conduction_bottom_at": "near k = (0.07, 0, −0.11)", "least_direct_gap_eV": 0.44, "least_direct_gap_at": "near k = (0.04, 0, −0.09)", "band_gap_with_spin_orbit_eV": 0.38, "least_direct_gap_with_spin_orbit_eV": 0.43}, "structure": {"cell": {"a": 5.61, "b": 4.101, "c": 8.419, "beta": 91.51}, "sites": [["Zn", "2e", 0.0048, 0.25, 0.3447], ["Zn", "2e", 0.4878, 0.25, 0.3478], ["Zn", "2e", 0.8139, 0.25, 0.006], ["As", "2e", 0.2522, 0.25, 0.606], ["P", "2e", 0.2457, 0.25, 0.1109]], "relaxed_in": "r²SCAN", "starting_structure": "a calculated one from the Alexandria database"}, "ground_state": {"method": "r²SCAN", "program": "dft", "energy_above_hull_meV_per_atom": 86, "band_gap_eV": 0.12, "magnetic_order": "none"}, "notes_on_the_results": {"notes": ["At their nearest, the two edges' k-points lie 0.11 Å⁻¹ apart."]}, "run_times": {"this_property": ["HSE06 single point with band energies, 9 runs (10 atoms): from 14 s (48 k-points, bands at 15 k-points) to 27 s (80 k-points, bands at 15 k-points) on 16 vCPUs (AMD EPYC), summing to 3.3 min.", "r²SCAN+SOC single point with band energies (10 atoms, 60 k-points, with a search for the band edges over many further k-points): 17 s on 16 vCPUs (AMD EPYC).", "HSE06+SOC single point with band energies, 3 runs (10 atoms, 48 k-points): from 73 s (bands at 3 k-points) to 2.2 min (bands at 10 k-points) on 16 vCPUs (AMD EPYC), summing to 5.5 min.", "Together these used 2.4 vCPU-hours."]}}